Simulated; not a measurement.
{"formula": "KSbPo2", "space_group": "C2/c", "property": "relaxed structure and formation energy", "method": {"name": "r²SCAN+rVV10", "program": "our DFT code", "known_error": "On compounds with a large volume per atom in our tests, it missed measured formation enthalpies by 0.06 eV per atom and volumes by 1.7% on average."}, "notes": ["A learned potential took the relaxation's first steps, and DFT finished it. No distortion of lower symmetry was looked for, except any that an order of spins or orbitals brings, so the crystal may be unstable against one.", "The values with spin–orbit coupling rest on a further run, with no atom moved. All the others leave it out. In our tests on six compounds, our DFT code and VASP differed by 0.01 eV per atom on average in the coupling's effect on the formation energy.", "The hull is built from a list of measured and predicted phases of these elements, in the same method. Most of those were relaxed by a learned potential and then loosely by DFT, which in a few left the potential's cell as it was.", "Without spin–orbit coupling, which lowers free atoms of Tl, Pb, Bi and Po, the cohesive energy is too high.", "The density takes Po's mass number as 209.", "Nearly all the compounds of Po from which the hull is built are copies of like elements' compounds, so a missing competing phase is likelier than usual.", "Polonium has no stable isotope, so this crystal is radioactive.", "Its two gaps alone don't show whether spin–orbit coupling has inverted the bands.", "Without spin–orbit coupling, the gap in r²SCAN+rVV10 of a compound of Pb, Bi or Po can be far wider than the real one, as it is in PbTe and Bi₂Te₃.", "With spin–orbit coupling a gap in r²SCAN+rVV10 is usually too narrow, unless the bands are inverted, so it needn't be nearer the real one than the gap without."], "caution": "Some of these results are doubtful; see the notes after them.", "structure": {"cell": {"a": 9.066, "b": 10.508, "c": 7.928, "beta": 120.45}, "sites": [["K", "4e", 0, 0.1643, 0.25], ["Sb", "4e", 0, 0.579, 0.25], ["Po", "8f", 0.239, 0.4113, 0.2167]], "relaxed_in": "r²SCAN+rVV10", "before_relaxation": {"source": "a guess, made by putting other elements into another crystal's structure, with its cell estimated from like compounds, by learned potentials and a fit to DFT's volumes", "space_group": "C2/c", "cell": {"a": 9.813, "b": 10.328, "c": 7.995, "beta": 121.32}, "sites": [["K", "4e", 0, 0.1548, 0.25], ["Sb", "4e", 0, 0.5961, 0.25], ["Po", "8f", 0.2175, 0.4224, 0.2216]]}}, "values": {"formation_energy_eV_per_atom": -0.432, "energy_above_hull_meV_per_atom": 48, "cohesive_energy_eV_per_atom": 2.58, "band_gap_eV": 0.62, "gap_is_direct": false, "least_direct_gap_eV": 0.7, "density_g_per_cm3": 5.91, "volume_Å3_per_atom": 40.69, "magnetic_order": "none", "formation_energy_with_spin_orbit_eV_per_atom": -0.383, "band_gap_with_spin_orbit_eV": 0.29, "least_direct_gap_with_spin_orbit_eV": 0.44, "dimensions_of_bonding": 3, "is_polar": false, "nearest_neighbours_Å": {"Sb–Po": 2.91, "K–Po": 3.48}, "neighbours": {"K": "6 Po (4 at 3.48 and 2 at 3.74 Å) [octahedron, angles 75 to 101°]", "Sb": "4 Po (2 at 2.91 and 2 at 3.20 Å)", "Po": "2 Sb at 2.91 and 3.20 Å and 3 K (2 at 3.48 and 1 at 3.74 Å)"}, "lowest_mixture_of_other_formulas": [{"formula": "K2Po3", "space_group": "Pnma", "share_of_atoms": 0.625, "formation_energy_eV_per_atom": -0.755, "structure_is_by_analogy": true}, {"formula": "Sb8Po9", "space_group": "R-3m", "share_of_atoms": 0.236, "formation_energy_eV_per_atom": -0.033, "structure_is_by_analogy": true}, {"formula": "Sb", "share_of_atoms": 0.139}], "energy_above_that_mixture_meV_per_atom": 48}, "notes_on_the_results": {"notes": ["With a gap as narrow as this crystal's, r²SCAN+rVV10 can put the wrong valley lowest, as it does in Ge.", "The formation energy is relative to bcc K, rhombohedral Sb and simple cubic Po.", "Another structure of this formula, one built by analogy with a form of NaSbTe₂, in space group R-3m, lies 21 meV per atom below the crystal. That structure has a formation energy of −0.453 eV per atom and 37.8 Å³ per atom, and is listed with 4 atoms in its primitive cell. On its own mesh of k-points, that structure's gap is 0.3 eV in r²SCAN+rVV10 (a full calculation, which looks between those k-points, may find it up to 1 eV narrower, or closed).", "No moments survive from a start with parallel spins.", "The band gap is indirect, from a point near k = (0.22, 1, −0.22) to a point near k = (0.88, 0, −0.63). At their nearest, the two edges' k-points lie 0.19 Å⁻¹ apart. The least direct gap lies at a point near k = (0.17, 1, −0.25). Here k is in the reciprocal axes of the conventional cell."]}, "run_times": {"relaxation_and_ground_state": ["The learned potential PET-MAD, first guess at the structure, which DFT may not use (8 atoms): 18 s on 4 vCPUs (AMD EPYC).", "Our DFT code, r²SCAN+rVV10 single point, 2 runs (8 atoms): 35 s (36 k-points) and 95 s (32 k-points, spin-polarised) on 4 vCPUs (Intel Xeon).", "Our DFT code, r²SCAN+rVV10 relaxation, unconverged (8 atoms, 60 k-points, 30 steps): 6.0 min on 16 vCPUs (Intel Xeon).", "Our DFT code, r²SCAN+rVV10 relaxation, 2 runs (8 atoms): 53 s (75 k-points, 3 steps) and 4.5 min (120 k-points, 16 steps) on 16 vCPUs (Intel Xeon).", "Our DFT code, r²SCAN+rVV10 single point with band energies, 2 runs (8 atoms, 80 k-points): 17 s (bands at 49 k-points) and 20 s (bands at 130 k-points) on 16 vCPUs (Intel Xeon).", "Our DFT code, r²SCAN+rVV10 single point with band energies, 2 runs (8 atoms, 80 k-points, bands at 11 k-points): 46 to 53 s each on 4 vCPUs (Intel Xeon).", "Our DFT code, r²SCAN+rVV10+SOC single point with band energies, 2 runs (8 atoms, 36 k-points): 61 s (bands at 15 k-points) and 5.0 min (with a search for the band edges over many further k-points) on 16 vCPUs.", "Together these used 5.1 vCPU-hours."]}}